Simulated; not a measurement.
{"formula": "PbTe2", "space_group": "Pa-3", "property": "pair of antisites", "of": {"defect": "Pb and Te on each other's sites", "charge": 0}, "method": {"name": "r²SCAN+rVV10 supercell, relaxed in a fixed cell", "program": "dft", "known_error": "It wasn't checked against measurement; in our tests larger cells changed it by up to 0.52 eV, and may change it by more where the two atoms aren't neighbours or leave their sites."}, "notes": ["Only the neutral defect was calculated, though in a crystal with a gap a charged one may cost less.", "The values leave out spin–orbit coupling.", "The remaining notes are on the crystal's structure and ground state.", "Without spin–orbit coupling, the gap in r²SCAN+rVV10 of a compound of Pb, Bi or Po can be far wider than the real one, as it is in PbTe and Bi₂Te₃.", "With spin–orbit coupling a gap in r²SCAN+rVV10 is usually too narrow, so it needn't be nearer the real one than the gap without."], "structure": {"cell": {"a": 7.683}, "sites": [["Pb", "4a", 0, 0, 0], ["Te", "8c", 0.3964, 0.3964, 0.3964]], "relaxed_in": "r²SCAN+rVV10", "starting_structure": "a calculated one from the Alexandria database"}, "values": {"energy_to_exchange_two_nearby_atoms_eV": null}, "ground_state": {"method": "r²SCAN+rVV10", "program": "dft", "energy_above_hull_meV_per_atom": 69, "magnetic_order": "none"}, "notes_on_the_results": {"notes": ["Its energy isn't settled. Of the 33 atoms over 5.3 Å away, it moves 2 by more than the 0.5 Å that is allowed. The largest such move is Te's 0.82 Å, so the supercell may be too small for it, or the crystal unstable. In a supercell of 60 atoms that repeats every 10.9 Å, the calculation gave 2.40 eV for the exchange of Pb–Te (5.28 Å). A lone swap's energy in this crystal may be very different, so nothing here counts as a value. A learned potential (PET-OMat) gave DFT its first guess. Pb–Te (3.25 Å) and Pb–Te (4.77 Å) don't count, since on relaxing one of the two atoms goes back to its own site, or to another site of its element, or a like atom takes the site that it left. But the exchange of Pb–Te (3.25 Å) then leaves another defect, with an atom of Pb 2.6 Å from the nearest Pb site. That takes only about 1.2 eV, on the relaxation's k-points and with no further check, so the crystal may disorder more easily than its swap suggests.", "The remaining notes are on the crystal's structure and ground state.", "Another structure of this formula, one built by analogy with a form of PbSe₂, in space group I4/mcm, lies 19 meV per atom below the crystal.", "Spin–orbit coupling takes the ground state's density of states at the Fermi level from 0.00 to 0.04 per eV per atom."]}, "run_times": {"this_property": ["The learned potential PET-OMat, relaxations of a supercell with an antisite pair, 2 runs (60 atoms): 2.1 min (1 defect position) and 2.1 min (2 defect positions) on 16 vCPUs (AMD EPYC).", "r²SCAN+rVV10 relaxation in a fixed cell, 6 runs (60 atoms, 6 k-points): from 99 s (8 steps) to 4.3 min (24 steps) on 16 vCPUs (AMD EPYC), summing to 17 min.", "r²SCAN+rVV10 single point, 11 runs: from 19 s (12 atoms, 120 k-points) to 2.0 min (60 atoms, 24 k-points) on 16 vCPUs (AMD EPYC), summing to 13 min.", "r²SCAN+rVV10 single point (12 atoms, 30 k-points): 15 s on 4 vCPUs (AMD EPYC).", "Together these used 9.3 vCPU-hours.", "Its runs, timed or not, include those on the perfect crystal."]}}